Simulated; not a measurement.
{"formula": "K2Te", "space_group": "Fm-3m", "property": "the gap and the moments in a hybrid functional", "method": {"name": "a hybrid functional, starting from the crystal as relaxed in r²SCAN+rVV10", "program": "dft", "settings": {"hybrid": "r2SCANh"}, "run_in": "r²SCANh", "as_run": ["The DFT code calculated the crystal as relaxed in r²SCAN+rVV10, with no atom moved, in r²SCANh, which has 10% exact exchange at every range, with the rest of exchange and correlation from r²SCAN."], "in_general": "Bands and any moments are made self-consistent in the hybrid from the ground state's magnetic order, with atoms held and without spin–orbit coupling. The less a crystal screens, the more exact exchange it needs. In our tests against 125 nonmagnetic solids' measured gaps, HSE06 was mostly nearer where PBE0 gave under 5 eV, which averaged 0.5 too wide. PBE0 was nearer above. Beyond 6.5 eV both fell short. The DFT code gives the levels and the moments, and our own scripts find the band edges among them.", "caveats": ["Spin–orbit coupling, which is left out, may narrow this gap. In our tests on 257 tellurides, pooled over methods from PBE and r²SCAN to hybrids and G₀W₀, it took 0.2 eV off the gap in the median, and up to 0.6."]}, "notes": ["The DFT code calculated the crystal as relaxed in r²SCAN+rVV10, with no atom moved, in r²SCANh, which has 10% exact exchange at every range, with the rest of exchange and correlation from r²SCAN."], "values": {"band_gap_by_r²SCANh_in_eV": 3.12}, "structure": {"cell": {"a": 8.12}, "sites": [["K", "8c", 0.25, 0.25, 0.25], ["Te", "4a", 0, 0, 0]], "relaxed_in": "r²SCAN+rVV10", "starting_structure": "a measured one from the Crystallography Open Database"}, "notes_on_the_results": {"notes": ["Band gap (r²SCANh): 3.12 eV, indirect, from L to Γ. The least direct gap is 3.18 eV, at Γ. Spin–orbit coupling, which is left out, may narrow this gap. In our tests on 257 tellurides, pooled over methods from PBE and r²SCAN to hybrids and G₀W₀, it took 0.2 eV off the gap in the median, and up to 0.6. r²SCAN+rVV10's own gap is 2.54 eV, and its least direct gap is 2.60 eV."]}, "run_times": {"this_calculation": ["r²SCANh single point with band energies (3 atoms, 4×4×4 k-mesh, bands at 1 k-point): 5 s on 16 vCPUs (AMD EPYC)."]}}